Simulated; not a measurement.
{"formula": "MgRh2Si", "space_group": "Fm-3m", "property": "optical response and colour of a metal", "method": {"name": "r²SCAN", "program": "dft", "known_error": "In our tests on 21 metals, its reflectance near 633 nm missed the measured one by 4 percentage points in the median, but by 19 to 28 in copper, TiN and AuAl₂, and in an earlier test by 38 in VN."}, "notes": ["The spectrum is that of independent particles, without local fields or spin–orbit coupling. The free electrons' damping isn't calculated, but taken as 0.1 eV. The transitions between bands are smeared by 0.1 eV, and their lifetimes, which would smooth peaks and dips, are left out.", "A reflectance is a flat surface's at normal incidence, and the colour is that of its mirror reflection in daylight. They and ε are means over polarisations. The film is free-standing and has that mean ε, and the sunlight is AM1.5G. The sphere is far smaller than the wavelength, and a value for a range is a mean over photon energy. The dip is the lowest clear local minimum from 390 to 750 nm, and its place is only rough.", "The lowest plasmon is taken as the first energy at which ε₁ rises through zero with an ε₂ under 2, or under 5 if that zero is sharp. The strongest peak of energy loss can lie far higher. Over 8 eV ε₁ often grazes zero, so the plasmon can be many eV wide, and another zero could have counted. Its energy hasn't been tested against measurement."], "structure": {"cell": {"a": 5.951}, "sites": [["Mg", "4a", 0, 0, 0], ["Rh", "8c", 0.25, 0.25, 0.25], ["Si", "4b", 0.5, 0.5, 0.5]], "relaxed_in": "r²SCAN", "starting_structure": "a calculated one from the Materials Project"}, "values": {"unscreened_plasma_energy_of_free_electrons_eV": 4.67, "lowest_plasmon_eV": 19.63, "interband_onset_eV": null, "reflectance_percent": {"450 nm": 51, "550 nm": 44, "633 nm": 46, "650 nm": 47}, "permittivity_at_633_nm": {"ε1": 2.5, "ε2": 15}, "dip_in_reflectance": {"wavelength_nm": 400, "reflectance_percent": 35}, "interband_ε2": {"0.5 eV": 11, "0.75 eV": 22, "1 eV": 22, "1.25 eV": 21, "1.5 eV": 18, "2 eV": 14, "3 eV": 8.3, "5 eV": 5.4}, "colour_CIELAB": {"L*": 73, "a*": 2, "b*": -3, "C*": 4}, "sunlight_absorbed_by_an_opaque_piece_percent": 49, "daylight_through_a_10_nm_film_percent": 31, "absorption_of_a_small_sphere_in_water_um2_per_um3": {"400 to 700 nm": 17, "700 to 1350 nm": 6.9}, "mean_interband_ε2_from_800_to_2500_nm": 20}, "ground_state": {"method": "r²SCAN", "program": "dft", "energy_above_hull_meV_per_atom": 0, "magnetic_order": "none"}, "notes_on_the_results": {"notes": ["The mean ε₁ first rises through zero at 1.20 eV, but with an ε₂ of 22 that is too damped to count as a plasmon. The lowest zero that is sharp, or has little loss, is the plasmon at 19.63 eV.", "Up to 8 eV, the mean ε₂ of the transitions between bands has local peaks of 23 at 0.9 eV and 13 at 5.6 eV. It is already over 1 at 0.3 eV, the lowest energy that is looked at, so no onset is given. A clear window, in which it stays under 1 just above the plasmon, is looked for only where the plasmon lies under 5 eV.", "Between 0.5 and 5 eV, a small sphere of it in water absorbs with its most prominent peak at 4.75 eV, where its cross-section for each volume is 58 μm² per μm³ and ε is 0.46 + 6.3i. The sphere's plasmon needs ε₁ near −3.5 and a small ε₂."]}, "run_times": {"this_property": ["r²SCAN single point with independent-particle optics (4 atoms, 10×10×10 k-mesh, 28 empty bands, k·p interpolation between the k-points): 70 s on 4 vCPUs (AMD EPYC)."]}}